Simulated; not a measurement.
{"subject": "Diffusion of one Pb adatom on bare InAs(110)", "series": ["Adatoms on bare InAs(110), in which the adatom changes", "Pb adatoms on bare faces of compounds and semiconductors, in which the substrate changes"], "substrate": "The cell has In₃₀As₃₀ and one adatom, in 12.90 × 12.16 Å at 90°, and is 24.6 Å high. The slab was cut from the bulk crystal, with 5 atomic layers and a bare, relaxed back. The lowest 2 are held. Its lattice constants are r²SCAN+rVV10's. The clean slab was relaxed in each semilocal method, also from one random shake, which found nothing lower by over 0.02 eV.", "method": {"r²SCAN+rVV10": "Plane-wave PAW in our DFT code, with a cutoff of 450 eV (the middle of a smooth one), 2 × 2 k-points shifted off Γ, Gaussian smearing of 0.01 eV extrapolated to zero, and a dipole correction. Spin is collinear, with a free moment. Each site and saddle is converged to 0.03 eV/Å on DFT's own forces, and each saddle's DFT curvature along its path is negative or nearly zero, unless a doubt says otherwise. Forces had an SCF tolerance of 1e-6 eV an atom, which is looser than the default. Each energy had the default, and the program's search for lower electronic states.", "rev-vdW-DF2": "Converged in the same way in the same cell, with a cutoff of 420 eV. Its points began at r²SCAN+rVV10's, and it had no search of its own for other sites or paths.", "PBEsol": "Converged in the same way in the same cell, with a cutoff of 420 eV. Its points began at r²SCAN+rVV10's, and it had no search of its own for other sites or paths.", "HSE06+D3(BJ)": "Single points on r²SCAN+rVV10's structures, at 420 eV, with the search for lower electronic states. D3 has its published weights, under which its coefficients can jump along a path, so the barriers are HSE06's without it. Only each route's highest saddle was repeated.", "search": "The learned potential PET-MAD-S v1.6.0, corrected to this case's 62 r²SCAN+rVV10 points, proposed the structures. From 16 unlike places it found 4 sites and traced 6 paths between sites. Exchange with the surface's atoms isn't covered. Every energy here is DFT's, but which sites a saddle joins, and the stability of each point in other directions, rest on that corrected potential. One more round let routes stop at minima beneath the surface that lie above the lowest site, and gave no clearly lower route on the corrected potential.", "left_out": "The energies have no zero-point or thermal part, and no spin–orbit coupling. The cell is neutral, and the surface has no defects but those named."}, "known_errors": ["Against 87 measured barriers on flat faces, mostly of metals, r²SCAN+rVV10's median error is 26% (0.08 eV), more often too high than too low, which misses our mark of 20%. Between cases that share an adatom or a substrate and differ by over 0.1 eV, it has the right order in 169 of 186 pairs, with a mean error of 47% of the mean difference. The measurements have errors too, and those of different laboratories sometimes differ severalfold. Only 9 of them aren't on metals (Ge(001), Si(001), TiO2(110), graphene), and there the median error is 31% (0.09 eV), or 26% in PBEsol.", "Against 26 measured adsorption energies of metal atoms, nearly all on metals, r²SCAN+rVV10's median error is 26% (0.53 eV; always guessing the measured median gives 15%), and it binds too strongly in 21. That misses our mark of 10%.", "A harder search from other starts, begun on another potential, was made for 19 random cases of this sort (4 slower ones, on the less symmetric faces above all, had not ended, and may do worse). It changed 1 of 18 barriers by over 0.03 eV (+0.12 eV), and 3 more had a value in only one of the searches. Rearranged structures are only met by chance, and it met one over 0.1 eV below the usual search's lowest in 4 of those cases. In one its lowest site was 0.1 eV (3%) lower.", "Thicker or wider slabs of this sort weren't tried with an adatom."], "meanings": "An adsorption energy is from the clean slab and the free atom, and is negative where the atom binds. A barrier for hopping is the highest saddle on the lowest route that was found from the adatom's lowest site to a copy of it, less that site's energy. A structure counts as rearranged, and not as a site, if an atom of the slab has left its place, or if the adatom lies over 2 Å below where it would touch the slab from above (by covalent radii).", "energies_eV": {"barrier for hopping, in the easiest direction": {"r²SCAN+rVV10": 0.407, "rev-vdW-DF2": 0.375, "PBEsol": 0.469, "HSE06": 0.332}, "barrier for hopping, in any other direction": {"r²SCAN+rVV10": 0.932, "rev-vdW-DF2": 0.934, "PBEsol": 0.94, "HSE06": 0.839}, "adsorption energy": {"r²SCAN+rVV10": -2.43, "rev-vdW-DF2": -2.538, "PBEsol": -2.658, "HSE06+D3(BJ)": -2.566}}, "agreement_between_methods": ["The barrier for hopping spans 0.137 eV among these 4 methods, or 35% of their mean size.", "The adsorption energy spans 0.228 eV among these 4 methods, or 9% of their mean size.", "They agree on the sign of each energy that more than one of them gives."], "second_code": "r²SCAN+rVV10 single points in VASP, on our DFT code's structures in that functional, at 600 eV and with its own PAW datasets, put the barrier for hopping in the easiest direction at 0.405 eV. That is -0.002 eV (-0%) from our DFT code's, and VASP's largest force on a free atom is 0.05 eV/Å.", "rates_per_second": {"about": "At 25, 100, 250 and 400 °C, for crossing one copy of that saddle from the site that its barrier counts from, by transition-state theory with no tunnelling or recrossing. Every method takes r²SCAN+rVV10's prefactors, which treat the adatom alone, on a held slab, as a quantum harmonic oscillator. The prefactors haven't been checked against measurements, and an error of 0.1 eV in a barrier changes a rate 49-fold at 25 °C and 5.6-fold at 400 °C.", "hopping, in the easiest direction": {"prefactor": "1.2e12, 1.2e12, 1.2e12, 1.2e12 (from vibrations of 1.5, 1.9 and 2.0 THz at the site, and 2.1 and 2.3 THz across the saddle)", "r²SCAN+rVV10": "1.6e5, 3.8e6, 1.4e8, 1.1e9", "rev-vdW-DF2": "5.4e5, 1.0e7, 2.9e8, 1.8e9", "PBEsol": "1.4e4, 5.5e5, 3.6e7, 3.6e8", "HSE06": "2.9e6, 3.9e7, 7.5e8, 3.9e9", "fastest_over_slowest": "2.1e2, 71, 21, 11"}, "hopping, in any other direction": {"prefactor": "1.1e12, 1.1e12, 1.1e12, 1.1e12 (from vibrations of 1.5, 1.9 and 2.0 THz at the site, and 1.6 and 3.0 THz across the saddle)", "r²SCAN+rVV10": "2.0e-4, 3.0e-1, 1.2e3, 1.2e5", "rev-vdW-DF2": "1.9e-4, 2.8e-1, 1.2e3, 1.2e5", "PBEsol": "1.5e-4, 2.3e-1, 1.0e3, 1.1e5", "HSE06": "7.5e-3, 5.3e0, 9.5e3, 6.0e5", "fastest_over_slowest": "51, 23, 9.4, 5.7"}}, "routes_in_r²SCAN+rVV10": {"barrier for hopping, in the easiest direction": "The route runs along the [1-10] chains. On the corrected potential the route has 2 moves, of 2.6 and 2.6 Å, and advances by (4.3, 0.0) Å.", "barrier for hopping, in any other direction": "The route runs across the [1-10] chains. On the corrected potential the route has 4 moves, of 2.4, 1.0, 1.7 and 3.8 Å, and advances by (0.0, -6.1) Å."}, "sites_and_saddles_in_r²SCAN+rVV10": {"lowest site": {"nearest_neighbours_A": "1 As at 3.03, 2 In at 3.06, 1 As at 3.28", "height_over_the_clean_slab's_outermost_atom_A": 0.97, "most_displaced_atom_of_the_slab": "In, by 0.43 Å", "adatom's_Bader_charge_e": 0.34, "adatom's_Hirshfeld_moment_muB": 0.0, "highest_filled_and_lowest_empty_level_at_the_sampled_k_points_from_the_vacuum_eV": {"r²SCAN+rVV10": [-4.79, -3.73], "HSE06+D3(BJ)": [-4.87, -3.53]}, "atoms_around_the_adatom_A": "Pb 0.00 0.00 0.00; As 0.00 -2.82 -1.11; In 2.19 1.65 -1.36; In -2.19 1.65 -1.36; As 0.00 3.13 -0.98; In 0.00 -1.55 -3.47; As -2.16 -0.03 -3.41; As 2.16 -0.03 -3.41"}, "saddle of the hop in the easiest direction": {"energy_over_the_lowest_site_eV": 0.407, "nearest_neighbours_A": "1 As at 2.87, 1 In at 2.99", "height_over_the_clean_slab's_outermost_atom_A": 1.57, "most_displaced_atom_of_the_slab": "In, by 0.78 Å", "adatom's_Bader_charge_e": 0.42, "adatom's_Hirshfeld_moment_muB": 0.01, "highest_filled_and_lowest_empty_level_at_the_sampled_k_points_from_the_vacuum_eV": {"r²SCAN+rVV10": [-4.67, -3.88], "HSE06+D3(BJ)": [-4.79, -3.65]}, "adatom's_rough_share_of_the_motion_along_the_path": 0.94, "atoms_around_the_adatom_A": "Pb 0.00 0.00 0.00; As -0.81 -2.09 -1.80; In 1.20 2.08 -1.79; As -0.89 3.81 -1.49; In -0.83 -0.73 -4.11; As 3.42 -2.04 -1.58"}, "saddle of the hop in another direction": {"energy_over_the_lowest_site_eV": 0.932, "nearest_neighbours_A": "1 As at 2.74, 1 In at 2.91", "height_over_the_clean_slab's_outermost_atom_A": 2.0, "most_displaced_atom_of_the_slab": "In, by 0.93 Å, with its neighbours 1 As at 2.60, 1 As at 2.68, 1 As at 2.79, 1 Pb at 2.91 Å", "adatom's_Bader_charge_e": 0.45, "adatom's_Hirshfeld_moment_muB": 0.0, "highest_filled_and_lowest_empty_level_at_the_sampled_k_points_from_the_vacuum_eV": {"r²SCAN+rVV10": [-4.41, -3.7], "HSE06+D3(BJ)": [-4.52, -3.49]}, "adatom's_rough_share_of_the_motion_along_the_path": 0.87, "atoms_around_the_adatom_A": "Pb 0.00 0.00 0.00; As 0.78 0.44 -2.59; In -1.51 -1.12 -2.22; As -3.33 0.83 -1.99; In 3.22 -0.46 -2.77; In 0.95 2.32 -4.41"}, "other site 1": {"energy_over_the_lowest_site_eV": 0.022, "nearest_neighbours_A": "2 As at 3.01, 1 In at 3.06", "height_over_the_clean_slab's_outermost_atom_A": 1.48, "most_displaced_atom_of_the_slab": "In, by 0.89 Å", "adatom's_Bader_charge_e": 0.45, "adatom's_Hirshfeld_moment_muB": 0.0, "highest_filled_and_lowest_empty_level_at_the_sampled_k_points_from_the_vacuum_eV": {"r²SCAN+rVV10": [-4.71, -3.63]}, "atoms_around_the_adatom_A": "Pb 0.00 0.00 0.00; As -2.04 -1.50 -1.62; As 2.04 -1.50 -1.62; In 0.00 2.62 -1.60; In 0.00 -2.96 -2.32; As 0.00 1.39 -3.97"}}, "clean_surface": {"band_edges_on_a_Γ_centred_2x2_mesh_from_the_vacuum_eV": {"r²SCAN+rVV10": [-5.1, -4.14], "HSE06+D3(BJ)": [-5.23, -3.97]}, "the_same_at_the_k_points_of_the_adatom's_runs,_which_can_miss_the_edges": {"r²SCAN+rVV10": [-5.4, -3.71], "HSE06+D3(BJ)": [-5.54, -3.54]}}, "free_atom": {"moment_muB": {"r²SCAN+rVV10": 2.0, "rev-vdW-DF2": 2.0, "PBEsol": 2.0, "HSE06+D3(BJ)": 2.0}, "has_fractional_occupations_in": ["rev-vdW-DF2", "PBEsol"]}, "run_times": ["r²SCAN+rVV10 relaxation of a clean slab in our DFT code (60 atoms): 108 s on 16 vCPUs (AMD EPYC).", "search for sites and paths on the learned potential PET-MAD-S v1.6.0 (61 atoms): 195 s on 8 vCPUs (AMD EPYC).", "r²SCAN+rVV10 single points that steer the search in our DFT code, 17 runs (61 atoms): 17 to 34 s each on one H100.", "search for sites and paths on the learned potential PET-MAD-S v1.6.0, corrected to the DFT points so far, 4 runs (61 atoms): 130 to 415 s each on 8 vCPUs (AMD EPYC, Intel Xeon).", "r²SCAN+rVV10 points that settle a minimum, and its search for lower states, in our DFT code, 2 runs (61 atoms): 31 to 56 s each on one H100.", "r²SCAN+rVV10 points that settle a saddle, and its search for lower states, in our DFT code, 3 runs (61 atoms): 60 to 81 s each on one H100.", "r²SCAN+rVV10 single point of a clean slab, with the search for lower states, in our DFT code (60 atoms): 151 s on 16 vCPUs (AMD EPYC).", "r²SCAN+rVV10 states of a free atom in our DFT code (1 atoms): 122 s on 8 vCPUs (AMD EPYC).", "r²SCAN+rVV10 single point of a clean slab, for its band edges, in our DFT code (60 atoms): 16 s on one H200.", "r²SCAN+rVV10 single points for the adatom's vibrations in our DFT code, 3 runs (61 atoms): 19 to 26 s each on one H100.", "rev-vdW-DF2 relaxation of a clean slab in our DFT code, 2 runs (60 atoms): 60 to 90 s each on 16 vCPUs (AMD EPYC).", "rev-vdW-DF2 single point of a clean slab, with the search for lower states, in our DFT code (60 atoms): 99 s on 16 vCPUs (AMD EPYC).", "rev-vdW-DF2 states of a free atom in our DFT code (1 atoms): 44 s on 8 vCPUs (AMD EPYC).", "rev-vdW-DF2 points that settle a minimum, and its search for lower states, in our DFT code, 2 runs (61 atoms): 41 to 44 s each on one H100.", "rev-vdW-DF2 points that settle a saddle, and its search for lower states, in our DFT code, 3 runs (61 atoms): 31 to 52 s each on one H100.", "PBEsol relaxation of a clean slab in our DFT code, 2 runs (60 atoms): 11 to 75 s each on 16 vCPUs (AMD EPYC).", "PBEsol single point of a clean slab, with the search for lower states, in our DFT code (60 atoms): 97 s on 16 vCPUs (AMD EPYC).", "PBEsol states of a free atom in our DFT code (1 atoms): 67 s on 8 vCPUs (AMD EPYC).", "PBEsol points that settle a minimum, and its search for lower states, in our DFT code, 2 runs (61 atoms): 30 to 36 s each on one H100.", "PBEsol points that settle a saddle, and its search for lower states, in our DFT code, 3 runs (61 atoms): 32 to 50 s each on one H100.", "HSE06+D3(BJ) single point of a clean slab, with the search for lower states, in our DFT code (60 atoms): 39 s on one H200.", "HSE06+D3(BJ) states of a free atom in our DFT code (1 atoms): 391 s on 8 vCPUs (Intel Xeon).", "HSE06+D3(BJ) single point of a clean slab, for its band edges, in our DFT code (60 atoms): 11 s on one H200.", "HSE06+D3(BJ) single points, with the search for lower states, in our DFT code (61 atoms): 74 s on one H100."]}